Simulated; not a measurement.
{"formula": "Cr3PdP4", "space_group": "Pm", "property": "electric field gradients and quadrupole couplings", "method": {"name": "r²SCAN", "program": "dft", "known_error": "In our tests on 74 crystals, none a known magnet or with a U, 83 quadrupole couplings lay typically 10% from the measured ones, but small ones can be far off, and in four salts with nearly degenerate d orbitals Fe's Mössbauer splittings were mostly 1.6 to 3 times too large."}, "notes": ["The gradients are for atoms at rest. Vzz is the tensor's principal value of largest size. A coupling is the size of eQVzz/h, for the isotope's tabulated quadrupole moment Q (Stone, IAEA, INDC(NDS)-0833, 2021). A site's number counts its element's sites in the structure's order.", "The gradients are those of the magnetic state, whose order, uneven filling of the orbitals or slight distortion can give a site a gradient or an asymmetry that the structure's symmetry forbids. Where it makes a site's atoms differ, the largest is given. An NQR line leaves out the hyperfine field of that order, which would split it.", "The remaining notes are on the crystal's structure and ground state.", "r²SCAN puts the magnetic metals Cr, Fe and Co too low in energy beside many of their compounds, so one that has been made can seem unstable, most of all where that element is among its competing phases.", "r²SCAN can give a metal moments that are too large, or that the real one lacks, and can choose the wrong order."], "caution": "Some of these results are doubtful; see the notes after them.", "values": {"sites": {"Cr1": {"Vzz_1e21_V_per_m2": -2.73, "asymmetry": 0.17, "Vzz_axis": "at 47° to its shortest bond (to P)", "isotope": "53Cr", "quadrupole_coupling_size_MHz": 9.89, "highest_NQR_line_MHz": 4.97}, "Cr2": {"Vzz_1e21_V_per_m2": -1.88, "asymmetry": 0.56, "Vzz_axis": "at 16° to its shortest bond (to P)", "isotope": "53Cr", "quadrupole_coupling_size_MHz": 6.83, "highest_NQR_line_MHz": 3.59}, "Cr3": {"Vzz_1e21_V_per_m2": -1.16, "asymmetry": 0.31, "Vzz_axis": "towards a neighbouring P", "isotope": "53Cr", "quadrupole_coupling_size_MHz": 4.19, "highest_NQR_line_MHz": 2.13}, "Pd": {"Vzz_1e21_V_per_m2": null}, "P1": {"Vzz_1e21_V_per_m2": -6.54, "asymmetry": 0.42}, "P2": {"Vzz_1e21_V_per_m2": -2.18, "asymmetry": 0.31}, "P3": {"Vzz_1e21_V_per_m2": 6.3, "asymmetry": 0.42}, "P4": {"Vzz_1e21_V_per_m2": 3.4, "asymmetry": 0.27}}}, "structure": {"cell": {"a": 5.387, "b": 3.445, "c": 6.035, "beta": 90.18}, "sites": [["Cr", "1a", 0, 0, 0], ["Cr", "1a", 0.4983, 0, 0.9256], ["Cr", "1b", 0.5167, 0.5, 0.5219], ["Pd", "1b", 0.0154, 0.5, 0.4125], ["P", "1a", 0.3245, 0, 0.2883], ["P", "1a", 0.7933, 0, 0.6457], ["P", "1b", 0.2199, 0.5, 0.8029], ["P", "1b", 0.686, 0.5, 0.1387]], "relaxed_in": "r²SCAN", "starting_structure": "a guess, made by putting other elements into another crystal's structure, and relaxing or resizing it with learned potentials"}, "ground_state": {"method": "r²SCAN", "program": "dft", "energy_above_hull_meV_per_atom": 80, "magnetic_order": "ferrimagnetic", "kind_of_order_is_decided_in_this_method": false}, "notes_on_the_results": {"notes": ["In 10²¹ V/m², Vzz comes out as −3.03 (asymmetry 0.65) at Pd. That isn't given as a value, since it's what is left of large parts that cancel, on which our codes have disagreed.", "By Löwdin's projections, Cr1's d orbitals hold 5.05 electrons, and dxy + dx²−y² − (dxz + dyz)/2 − dz² is −0.01, with z along the axis of Vzz; Cr2's d orbitals hold 5.23 electrons, and dxy + dx²−y² − (dxz + dyz)/2 − dz² is −0.06, with z along the axis of Vzz; Cr3's d orbitals hold 5.14 electrons, and dxy + dx²−y² − (dxz + dyz)/2 − dz² is −0.01, with z along the axis of Vzz. These counts move charge from anions to cations, so they compare only between sites with like neighbours, and to about 0.03 electron. A positive imbalance makes Vzz more positive, but uneven p orbitals, which aren't counted, often outweigh it.", "At P1, P2, P3 and P4, a coarser mesh of k-points may change the gradient by up to a quarter, or by 0.04 × 10²¹ V/m² where it is small.", "The remaining notes are on the crystal's structure and ground state.", "The magnetic order is undecided, since the lowest states are too close to rank with confidence.", "Against the structure on which the magnetic orders were first compared, the lowest one's relaxation strains the crystal by up to 1.5% and shifts atoms by up to 0.06 Å."]}, "run_times": {"this_property": ["r²SCAN single point with electric field gradients, 2 runs (8 atoms, spin-polarised): 75 s (1,620 k-points) and 4.4 min (3,520 k-points) on 16 vCPUs (AMD EPYC).", "r²SCAN single point (8 atoms, 768 k-points, spin-polarised): 2.2 min on 16 vCPUs (Intel Xeon).", "Together these used 2.1 vCPU-hours."]}}